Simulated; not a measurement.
{"formula": "Na2LaBiSe4", "space_group": "P2/m", "property": "relaxed structure and formation energy", "method": {"name": "r²SCAN+rVV10", "program": "dft"}, "notes": ["A learned potential took the relaxation's first steps, and DFT finished it. No distortion of lower symmetry was looked for, except any that an order of spins or orbitals brings, so the crystal may be unstable against one.", "The values with spin–orbit coupling rest on a further run, with no atom moved. All the others leave it out. In our tests on four compounds of Pb, formation energies lay 0.12 eV per atom below measured enthalpies on average without the coupling, and 0.03 below with it.", "The hull is built from a list of measured and predicted phases of these elements, in the same method. Most of those were relaxed by a learned potential and then loosely by DFT, which in a few left the potential's cell as it was.", "Without spin–orbit coupling, which lowers free atoms of Tl, Pb, Bi and Po, the cohesive energy is too high.", "A label such as Na1 counts that element's sites, in the structure's order.", "The formation energy is relative to bcc Na, double hcp La, rhombohedral Bi and trigonal Se.", "Our list of phases has no other structure of this formula, so none was compared.", "Without spin–orbit coupling, the gap in r²SCAN+rVV10 of a compound of Pb, Bi or Po can be far wider than the real one, as it is in PbTe and Bi₂Te₃.", "With spin–orbit coupling a gap in r²SCAN+rVV10 is usually too narrow, so it needn't be nearer the real one than the gap without."], "values": {"formation_energy_eV_per_atom": -1.432, "energy_above_hull_meV_per_atom": 4, "cohesive_energy_eV_per_atom": 3.91, "band_gap_eV": 1.87, "gap_is_direct": false, "least_direct_gap_eV": 2.18, "density_g_per_cm3": 5.41, "volume_Å3_per_atom": 27.21, "magnetic_order": "none", "formation_energy_with_spin_orbit_eV_per_atom": -1.393, "band_gap_with_spin_orbit_eV": 1.48, "least_direct_gap_with_spin_orbit_eV": 1.73, "dimensions_of_bonding": 3, "is_polar": false, "nearest_neighbours_Å": {"Bi–Se": 2.95, "La–Se": 3.0, "Na–Se": 3.01}, "neighbours": {"Na1": "6 Se (4 at 3.05 and 2 at 3.06 Å) [NaSe₆ octahedron]", "Na2": "6 Se (2 at 3.01 and 4 at 3.02 Å) [NaSe₆ octahedron]", "La": "6 Se (4 at 3.00 and 2 at 3.01 Å) [LaSe₆ octahedron]", "Bi": "6 Se (2 at 2.95 and 4 at 2.96 Å) [BiSe₆ octahedron]", "Se1": "1 Bi at 2.95 Å, 2 La at 3.00 Å and 3 Na (2 at 3.02 and 1 at 3.06 Å)", "Se2": "2 Bi at 2.96 Å, 3 Na (1 at 3.01 and 2 at 3.05 Å) and 1 La at 3.01 Å"}, "lowest_mixture_of_other_formulas": [{"formula": "NaBiSe2", "space_group": "R-3m", "share_of_atoms": 0.5, "formation_energy_eV_per_atom": -0.859, "structure_is_from": "the Materials Project"}, {"formula": "NaLaSe2", "space_group": "R-3m", "share_of_atoms": 0.5, "formation_energy_eV_per_atom": -2.013, "structure_is_from": "the Materials Project"}], "energy_above_that_mixture_meV_per_atom": 4}, "structure": {"cell": {"a": 7.382, "b": 4.268, "c": 7.337, "beta": 109.63}, "sites": [["Na", "1a", 0, 0, 0], ["Na", "1e", 0.5, 0.5, 0], ["La", "1f", 0, 0.5, 0.5], ["Bi", "1g", 0.5, 0, 0.5], ["Se", "2m", 0.2526, 0, 0.743], ["Se", "2n", 0.2573, 0.5, 0.2573]], "relaxed_in": "r²SCAN+rVV10", "before_relaxation": {"source": "a calculated one from the Alexandria database", "space_group": "P2/m", "cell": {"a": 7.441, "b": 4.31, "c": 7.481, "beta": 109.53}, "sites": [["Na", "1a", 0, 0, 0], ["Na", "1e", 0.5, 0.5, 0], ["La", "1f", 0, 0.5, 0.5], ["Bi", "1g", 0.5, 0, 0.5], ["Se", "2m", 0.2505, 0, 0.7381], ["Se", "2n", 0.2577, 0.5, 0.2612]]}}, "notes_on_the_results": {"notes": ["Through its 6 Se, Na1 shares edges with 6 Na, 4 La and 2 Bi, and corners with 6 Bi. Through its 6 Se, Na2 shares edges with 6 Na, 2 La and 4 Bi, and corners with 6 La. Through its 6 Se, La shares edges with 6 Na, 2 La and 4 Bi, and corners with 6 Na. Through its 6 Se, Bi shares edges with 6 Na, 4 La and 2 Bi, and corners with 6 Na.", "No moments survive from a start with parallel spins.", "The band gap is indirect, from the zone-boundary point k = (0, 0.5, 0) to the zone-boundary point k = (0, 0, 0.5). The least direct gap lies at the zone-boundary point k = (0.5, 0, 0). Here k is in the reciprocal axes of the conventional cell."], "on_the_method": {"known_error": "On compounds with a large volume per atom in our tests, it missed measured formation enthalpies by 0.06 eV per atom and volumes by 1.7% on average. Its competing phases and elements may have used any of our builds. Put on one zero, their energies agreed within 0.13 meV per atom in nine of ten, but about one magnetic run in fifty ended in another state."}}, "run_times": {"relaxation_and_ground_state": ["The learned potential PET-MAD, first guess at the structure, which DFT may not use (8 atoms): 12 s on 4 vCPUs (AMD EPYC).", "r²SCAN+rVV10 single point, 3 runs (8 atoms): from 14 s (32 k-points) to 23 s (168 k-points) on 4 vCPUs (Intel Xeon), summing to 54 s.", "r²SCAN+rVV10 relaxation (8 atoms, 48 k-points, 5 steps): 32 s on 4 vCPUs (Intel Xeon).", "r²SCAN+rVV10 single point with band energies (8 atoms, 48 k-points, bands at 113 k-points): 10 s on 16 vCPUs (Intel Xeon).", "r²SCAN+rVV10 single point with band energies, 2 runs (8 atoms, 48 k-points): 11 s (bands at 11 k-points) and 30 s (bands at 45 k-points) on 4 vCPUs (Intel Xeon).", "r²SCAN+rVV10+SOC single point with band energies, 2 runs (8 atoms, 32 k-points): 6 s (bands at 12 k-points) and 9 s (with a search for the band edges over many further k-points) on 16 vCPUs (AMD EPYC).", "Together these used 16 vCPU-minutes."]}}